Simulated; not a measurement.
{"formula": "ZrNb5", "space_group": "Cmmm", "property": "surface energy and work function", "of": {"face": "(0 0 1)", "terminations": ["ZrNb2, with 3 Nb at 2.36 Å beneath it as cut", "3 Nb, with ZrNb2 at 2.36 Å beneath it as cut"]}, "method": {"name": "r²SCAN on a slab", "program": "dft", "known_error": "In our r²SCAN tests, work functions were 0.2 eV too low on average and up to 0.7 (37 faces of 16 crystals), and five elements' mean surface energies within 21% of measurement; compounds' are untested."}, "notes": ["The surface stress is rough: in our test on one face of a metal, it went from 0.8 to 1.9 N/m with the mesh and the thickness.", "The cut breaks 33.6 Nb–Nb (2.82 to 3.34 Å) and 16.8 Zr–Nb (2.94 to 3.34 Å) bonds per nm², for the two new faces together.", "The slab's two sides differ, so its energy and stress are their means, and any pair of numbers is in the order of the terminations.", "The slab is bare and stoichiometric. A learned potential (PET-OMat) chose its cut and starting positions, from which r²SCAN relaxed it, with its middle held. A reconstruction may have been missed, and no other thickness was tried."], "structure": {"cell": {"a": 4.725, "b": 10.081, "c": 4.722}, "sites": [["Zr", "2a", 0, 0, 0], ["Nb", "2c", 0.5, 0, 0.5], ["Nb", "4i", 0, 0.327, 0], ["Nb", "4j", 0, 0.1745, 0.5]], "relaxed_in": "r²SCAN", "starting_structure": "a calculated one from the Alexandria database", "slab": {"atoms": 18, "thickness_A": 14.2, "surface_cell": {"a": 4.73, "b": 5.57, "gamma": 64.9}}}, "values": {"mean_surface_energy_J_per_m2": 2.02, "work_function_eV": [4.32, 4.58], "mean_tensile_surface_stress_averaged_over_directions_N_per_m": 2.2, "outer_atoms_move_out_from_slab_middle_A": [{"Zr": 0.03, "Nb": -0.18}, {"Nb": {"least": -0.17, "greatest": -0.07}}]}, "ground_state": {"method": "r²SCAN", "program": "dft", "energy_above_hull_meV_per_atom": 54, "magnetic_order": "none"}, "run_times": {"this_property": ["The learned potential PET-OMat, first guess at the structure, which DFT may not use (6 atoms): 8 s on 4 vCPUs (AMD EPYC).", "The learned potential PET-OMat, screening and relaxations of candidate slabs, 4 runs (at most 112 atoms): from 37 s (1 face) to 3.0 min (14 faces) on 16 vCPUs (AMD EPYC), summing to 5.2 min.", "r²SCAN relaxation in a fixed cell, 4 runs (cell with vacuum): from 24 s (18 atoms, 64 k-points, 5 steps) to 1.7 min (24 atoms, 56 k-points, 6 steps) on 16 vCPUs, summing to 3.8 min.", "r²SCAN single point, 8 runs: from 9 s (6 atoms, 2,016 k-points) to 81 s (24 atoms, 120 k-points, cell with vacuum) on 16 vCPUs, summing to 4.9 min.", "Together these used 3.7 vCPU-hours.", "These runs were for 4 cuts of its faces together."]}}